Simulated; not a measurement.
{"formula": "RaV(PO4)2", "space_group": "C2/m", "property": "effective masses", "method": {"name": "r²SCAN+U without spin–orbit coupling or phonons, as the bare bands' conductivity masses, averaged over each edge's carriers at 300 K", "program": "The DFT code and BoltzTraP2 26.3.1"}, "notes": ["A carrier's mass is the harmonic mean over directions.", "The distance to the next band is the least at one k-point, among the states within 0.1 eV of the edge.", "The masses are averaged over magnetic domains.", "The moments are held in their order, which a real crystal may have lost at 300 K. Another order, even of nearly the same energy, can halve or double a heavy mass.", "Values are capped at 50 mₑ. A heavier mass is only rough, and the interpolation's noise can make it far too light.", "These masses can depend strongly on the U, and with the same U two codes differed by a quarter in one of our tests. Real carriers in such a crystal may hop as small polarons, which are left out.", "The remaining notes are on the crystal's structure and ground state.", "Nearly all the compounds of Ra from which the hull is built are copies of like elements' compounds, so a missing competing phase is likelier than usual.", "r²SCAN+U can choose the wrong magnetic order, or give one to a crystal that really has none.", "A U can give moments to a compound with one d electron that really has none, as it does the metal SrVO₃, and VO₂, whose ions really pair."], "caution": "Some of these results are doubtful; see the notes after them.", "values": {"electron_mass_mₑ": 4.8, "electron_masses_by_direction_mₑ": {"along a": 2.2, "along b": 5.7, "normal to the ab plane": "over 50"}, "electron_density_of_states_mass_mₑ": 8.7, "effective_density_of_conduction_states_at_300_K_per_cm3": 6.5e+20, "distance_to_the_next_conduction_band_of_its_spin_eV": 0.12, "hole_mass_mₑ": 9.0, "hole_masses_by_direction_mₑ": {"along b": 3.4, "at 4° from a": 41, "at 4° from the normal to the ab plane": "over 50"}, "hole_density_of_states_mass_mₑ": 13, "effective_density_of_valence_states_at_300_K_per_cm3": 1.1e+21, "distance_to_the_next_valence_band_of_its_spin_eV": 0.73}, "structure": {"cell": {"a": 8.182, "b": 5.211, "c": 7.931, "beta": 95.57}, "sites": [["Ra", "2a", 0, 0, 0], ["V", "2c", 0, 0, 0.5], ["P", "4i", 0.3692, 0, 0.6994], ["O", "4i", 0.2227, 0, 0.5606], ["O", "4i", 0.3179, 0, 0.8779], ["O", "8j", 0.0273, 0.2576, 0.3249]], "relaxed_in": "r²SCAN+U (U = 1 eV on V)", "starting_structure": "a guess, made by putting other elements into another crystal's structure, with its cell estimated from like compounds, by learned potentials and a fit to DFT's volumes"}, "ground_state": {"method": "r²SCAN+U", "program": "dft", "energy_above_hull_meV_per_atom": 0, "magnetic_order": "antiferromagnetic"}, "notes_on_the_results": {"notes": ["Electrons: 2.23 mₑ along a, 5.70 along b and over 2300 normal to the ab plane, with a harmonic mean of 4.81. Their density-of-states mass, with all bands and valleys, is 8.72 mₑ. At the edge's own wavevector, the next band of its spin lies 0.27 eV higher. Among the states within 0.1 eV of the edge, that vertical distance falls to about 0.12 eV.", "Holes: 3.37 mₑ along b, 41.4 at 4° from a and 81 at 4° from the normal to the ab plane, with a harmonic mean of 8.99. Their density-of-states mass, with all bands and valleys, is 12.5 mₑ. At the edge's own wavevector, the next band of its spin lies 1.06 eV lower. Among the states within 0.1 eV of the edge, that vertical distance falls to about 0.73 eV.", "The gap of these bands, 1.39 eV, is well under HSE06's, 3.03, but HSE06 can overstate the gaps of such compounds, so either may be the nearer.", "The magnetic cell is twice as large as the crystal's primitive cell. That folds the bands, so the next band can be the same one, brought from another wavevector."], "on_the_method": {"known_error": "We have no test on magnets or on bands as narrow as its electrons' and holes', whose masses depend strongly on the functional and the U, and whose real carriers often hop as small polarons."}}, "run_times": {"this_property": ["r²SCAN+U single point with band energies, 5 runs (24 atoms, 128 k-points, spin-polarised): from 39 s (bands at 1 k-point) to 3.6 min (bands at 320 k-points) on 16 vCPUs, summing to 9.7 min.", "BoltzTraP2, band interpolation and Boltzmann transport (24 atoms, 6 bands, 368 irreducible k-points): 3 s on 4 vCPUs (AMD EPYC).", "Together these used 2.6 vCPU-hours."]}}